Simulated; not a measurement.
{"material": "amorphous Y₀.₇Hf₀.₃O₁.₆₅ on 4H-SiC", "family": "amorphous insulators on GaN and silicon carbide", "design": {"channel": "4H-SiC", "host": "Y", "guest": "Hf", "share": 0.3, "nitrogen": 0}, "what": "one periodic stack of amorphous Y₀.₇Hf₀.₃O₁.₆₅ and 4H-SiC(0001), with two interfaces", "formula": "Hf10Y24C120H24O68Si120", "method": "Quenched from the melt with the learned potential PET-MAD, and partly relaxed in r²SCAN with the channel's inner planes held. The barriers use this stack's line-up, HSE06 edges for the channel, and dielectric-dependent PBE0 edges for the vibrating glass. The channel is two mirrored halves, whose backs are capped with hydrogen and face each other across a gap.", "check_against_measurements": {"summary": "Barriers for holes were compared with 18 photoemission values from three groups, mostly of simple oxides on GaN. A change of insulator within one group's values was 0.63 eV off, against 1.03 eV for predicting no change, but among the metal oxides alone it was hardly better than predicting no change. Barriers for electrons failed the same check (1.6 eV off, no better than no change), and oxynitrides, the interface's own dipole and the other properties are unchecked.", "properties": {"barrier for holes": {"bar": "missed, with an error in a change of 0.63 eV, where 0.5 was allowed and predicting no change gives 1.03", "least_change_taken_as_resolved": "0.65 eV"}}, "failed": {"barrier for electrons": "an error in a change of 1.63 eV, against a bar of 0.50 and 1.60 for predicting no change"}}, "known_limit": "Against 12 measured cases on GaN and SiC, ten of this method's conduction edges were within about 0.8 eV, as often high as low. MgO's was about 3 eV too low, and that of an oxide of Al and Ti 1.5 eV too high. So a change in the barrier for electrons between insulators was no better than predicting none.", "caveats": ["By our own rule, a cell is partly crystallised if its cations' strongest Bragg peak is over half a perfect crystal's. Glassy ones have 0.15 to 0.4 of it, and some lie between.", "The hybrid's gaps of these glasses can miss those of real films by about 2 eV either way. Silica's is 9.9 eV against a measured 8.9 (Afanas'ev and Stesmans, 2000), and MgO's barriers on GaN are 2.3 eV for holes and 0.1 for electrons, against a measured 1.2 and 2.8 (Supardan and colleagues, 2019)."], "quench_ps": 13.8, "partly_crystallised": false, "strongest_bragg_peak_of_the_cations": 0.358, "barriers_ev": {"electrons": -0.037, "holes": 2.794}, "r2scan_gap_at_one_k_point_ev": 2.172, "largest_force_left_ev_angstrom": 0.041, "structure_from_learned_potential": {"lattice_angstrom": [[9.228, 5.328, 0.0], [-9.228, 5.328, 0.0], [0.0, 0.0, 44.818]], "sites_fractional": [["Si", 0.0043, 0.505, 0.6127], ["Si", 0.1732, 0.8396, 0.6093], ["Si", 0.0033, 0.006, 0.6102], ["Si", 0.1703, 0.3369, 0.6116], ["Si", 0.3347, 0.6688, 0.6112], ["Si", 0.3382, 0.1713, 0.6112], ["Si", 0.504, 0.5061, 0.6122], ["Si", 0.6641, 0.838, 0.6115], ["Si", 0.5032, 0.0103, 0.6112], ["Si", 0.6715, 0.3436, 0.6119], ["Si", 0.8436, 0.6781, 0.6121], ["Si", 0.8341, 0.1726, 0.612], ["C", 0.1689, 0.6686, 0.5972], ["C", 0.3379, 0.0062, 0.5963], ["C", 0.1705, 0.1722, 0.5972], ["C", 0.3362, 0.5029, 0.5977], ["C", 0.499, 0.8385, 0.5975], ["C", 0.5041, 0.3401, 0.5977], ["C", 0.6712, 0.6725, 0.5985], ["C", 0.8332, 0.0044, 0.5978], ["C", 0.6703, 0.1749, 0.5975], ["C", 0.8391, 0.5078, 0.5982], ["C", 0.0055, 0.8404, 0.5965], ["C", 0.0032, 0.3371, 0.5982], ["Si", 0.1668, 0.6664, 0.5552], ["Si", 0.3343, 0.0011, 0.5548], ["Si", 0.1674, 0.1678, 0.5552], ["Si", 0.3337, 0.5001, 0.5554], ["Si", 0.4995, 0.8342, 0.5554], ["Si", 0.5008, 0.3347, 0.5555], ["Si", 0.6675, 0.6674, 0.5558], ["Si", 0.833, 0.0008, 0.5555], ["Si", 0.6673, 0.1682, 0.5554], ["Si", 0.8344, 0.5013, 0.5558], ["Si", 0.0005, 0.8342, 0.5549], ["Si", 0.0004, 0.3339, 0.5557], ["C", 0.1667, 0.5, 0.5414], ["C", 0.3333, 0.8333, 0.5414], ["C", 0.1667, 1.0, 0.5414], ["C", 0.3333, 0.3333, 0.5414], ["C", 0.5, 0.6667, 0.5414], ["C", 0.5, 0.1667, 0.5414], ["C", 0.6667, 0.5, 0.5414], ["C", 0.8333, 0.8333, 0.5414], ["C", 0.6667, 1.0, 0.5414], ["C", 0.8333, 0.3333, 0.5414], ["C", 0.0, 0.6667, 0.5414], ["C", 0.0, 0.1667, 0.5414], ["Si", 0.1667, 0.5, 0.4991], ["Si", 0.3333, 0.8333, 0.4991], ["Si", 0.1667, 1.0, 0.4991], ["Si", 0.3333, 0.3333, 0.4991], ["Si", 0.5, 0.6667, 0.4991], ["Si", 0.5, 0.1667, 0.4991], ["Si", 0.6667, 0.5, 0.4991], ["Si", 0.8333, 0.8333, 0.4991], ["Si", 0.6667, 1.0, 0.4991], ["Si", 0.8333, 0.3333, 0.4991], ["Si", 0.0, 0.6667, 0.4991], ["Si", 0.0, 0.1667, 0.4991], ["C", 0.1667, 0.6667, 0.485], ["C", 0.3333, 0.0, 0.485], ["C", 0.1667, 0.1667, 0.485], ["C", 0.3333, 0.5, 0.485], ["C", 0.5, 0.8333, 0.485], ["C", 0.5, 0.3333, 0.485], ["C", 0.6667, 0.6667, 0.485], ["C", 0.8333, 0.0, 0.485], ["C", 0.6667, 0.1667, 0.485], ["C", 0.8333, 0.5, 0.485], ["C", 0.0, 0.8333, 0.485], ["C", 0.0, 0.3333, 0.485], ["Si", 0.1667, 0.6667, 0.4429], ["Si", 0.3333, 0.0, 0.4429], ["Si", 0.1667, 0.1667, 0.4429], ["Si", 0.3333, 0.5, 0.4429], ["Si", 0.5, 0.8333, 0.4429], ["Si", 0.5, 0.3333, 0.4429], ["Si", 0.6667, 0.6667, 0.4429], ["Si", 0.8333, 0.0, 0.4429], ["Si", 0.6667, 0.1667, 0.4429], ["Si", 0.8333, 0.5, 0.4429], ["Si", 0.0, 0.8333, 0.4429], ["Si", 0.0, 0.3333, 0.4429], ["C", 1.0, 0.5, 0.429], ["C", 0.1667, 0.8333, 0.429], ["C", 0.0, 0.0, 0.429], ["C", 0.1667, 0.3333, 0.429], ["C", 0.3333, 0.6667, 0.429], ["C", 0.3333, 0.1667, 0.429], ["C", 0.5, 0.5, 0.429], ["C", 0.6667, 0.8333, 0.429], ["C", 0.5, 1.0, 0.429], ["C", 0.6667, 0.3333, 0.429], ["C", 0.8333, 0.6667, 0.429], ["C", 0.8333, 0.1667, 0.429], ["Si", 1.0, 0.5, 0.3867], ["Si", 0.1667, 0.8333, 0.3867], ["Si", 0.0, 0.0, 0.3867], ["Si", 0.1667, 0.3333, 0.3867], ["Si", 0.3333, 0.6667, 0.3867], ["Si", 0.3333, 0.1667, 0.3867], ["Si", 0.5, 0.5, 0.3867], ["Si", 0.6667, 0.8333, 0.3867], ["Si", 0.5, 1.0, 0.3867], ["Si", 0.6667, 0.3333, 0.3867], ["Si", 0.8333, 0.6667, 0.3867], ["Si", 0.8333, 0.1667, 0.3867], ["C", 0.1667, 0.6667, 0.3727], ["C", 0.3333, 0.0, 0.3727], ["C", 0.1667, 0.1667, 0.3727], ["C", 0.3333, 0.5, 0.3727], ["C", 0.5, 0.8333, 0.3727], ["C", 0.5, 0.3333, 0.3727], ["C", 0.6667, 0.6667, 0.3727], ["C", 0.8333, 0.0, 0.3727], ["C", 0.6667, 0.1667, 0.3727], ["C", 0.8333, 0.5, 0.3727], ["C", 0.0, 0.8333, 0.3727], ["C", 0.0, 0.3333, 0.3727], ["H", 0.1667, 0.6667, 0.3488], ["H", 0.3333, 0.0, 0.3488], ["H", 0.1667, 0.1667, 0.3488], ["H", 0.3333, 0.5, 0.3488], ["H", 0.5, 0.8333, 0.3488], ["H", 0.5, 0.3333, 0.3488], ["H", 0.6667, 0.6667, 0.3488], ["H", 0.8333, 0.0, 0.3488], ["H", 0.6667, 0.1667, 0.3488], ["H", 0.8333, 0.5, 0.3488], ["H", 0.0, 0.8333, 0.3488], ["H", 0.0, 0.3333, 0.3488], ["Si", 0.9959, 0.4923, 0.0007], ["Si", 0.1649, 0.8304, 0.0002], ["Si", 0.9984, 0.999, 0.9984], ["Si", 0.169, 0.3377, 0.999], ["Si", 0.333, 0.6711, 0.0008], ["Si", 0.3321, 0.1655, 0.0005], ["Si", 0.4993, 0.4991, 0.999], ["Si", 0.6632, 0.835, 0.0008], ["Si", 0.4968, 0.0003, 0.0002], ["Si", 0.6651, 0.3323, 0.9977], ["Si", 0.8345, 0.6629, 0.9993], ["Si", 0.8295, 0.1642, 0.9983], ["C", 0.1627, 0.6638, 0.0143], ["C", 0.3296, 0.9981, 0.0142], ["C", 0.1645, 0.1667, 0.0128], ["C", 0.3347, 0.5022, 0.0137], ["C", 0.4991, 0.8354, 0.015], ["C", 0.4993, 0.333, 0.0135], ["C", 0.6669, 0.6664, 0.0127], ["C", 0.8334, 0.0001, 0.0133], ["C", 0.666, 0.1673, 0.0132], ["C", 0.8307, 0.497, 0.0138], ["C", 0.9987, 0.8331, 0.0133], ["C", 0.9985, 0.328, 0.0137], ["Si", 0.1659, 0.6662, 0.0562], ["Si", 0.3327, 0.9996, 0.0562], ["Si", 0.1658, 0.1666, 0.0556], ["Si", 0.3336, 0.5002, 0.0559], ["Si", 0.5, 0.8339, 0.0565], ["Si", 0.5002, 0.3335, 0.0557], ["Si", 0.6666, 0.6663, 0.0556], ["Si", 0.8338, 0.0005, 0.0558], ["Si", 0.667, 0.1673, 0.0556], ["Si", 0.8324, 0.4992, 0.0559], ["Si", 0.9997, 0.8334, 0.0558], ["Si", 0.9995, 0.3319, 0.0559], ["C", 0.1667, 0.5, 0.0701], ["C", 0.3333, 0.8333, 0.0701], ["C", 0.1667, 1.0, 0.0701], ["C", 0.3333, 0.3333, 0.0701], ["C", 0.5, 0.6667, 0.0701], ["C", 0.5, 0.1667, 0.0701], ["C", 0.6667, 0.5, 0.0701], ["C", 0.8333, 0.8333, 0.0701], ["C", 0.6667, 1.0, 0.0701], ["C", 0.8333, 0.3333, 0.0701], ["C", 0.0, 0.6667, 0.0701], ["C", 0.0, 0.1667, 0.0701], ["Si", 0.1667, 0.5, 0.1124], ["Si", 0.3333, 0.8333, 0.1124], ["Si", 0.1667, 1.0, 0.1124], ["Si", 0.3333, 0.3333, 0.1124], ["Si", 0.5, 0.6667, 0.1124], ["Si", 0.5, 0.1667, 0.1124], ["Si", 0.6667, 0.5, 0.1124], ["Si", 0.8333, 0.8333, 0.1124], ["Si", 0.6667, 1.0, 0.1124], ["Si", 0.8333, 0.3333, 0.1124], ["Si", 0.0, 0.6667, 0.1124], ["Si", 0.0, 0.1667, 0.1124], ["C", 0.1667, 0.6667, 0.1264], ["C", 0.3333, 0.0, 0.1264], ["C", 0.1667, 0.1667, 0.1264], ["C", 0.3333, 0.5, 0.1264], ["C", 0.5, 0.8333, 0.1264], ["C", 0.5, 0.3333, 0.1264], ["C", 0.6667, 0.6667, 0.1264], ["C", 0.8333, 0.0, 0.1264], ["C", 0.6667, 0.1667, 0.1264], ["C", 0.8333, 0.5, 0.1264], ["C", 0.0, 0.8333, 0.1264], ["C", 0.0, 0.3333, 0.1264], ["Si", 0.1667, 0.6667, 0.1686], ["Si", 0.3333, 0.0, 0.1686], ["Si", 0.1667, 0.1667, 0.1686], ["Si", 0.3333, 0.5, 0.1686], ["Si", 0.5, 0.8333, 0.1686], ["Si", 0.5, 0.3333, 0.1686], ["Si", 0.6667, 0.6667, 0.1686], ["Si", 0.8333, 0.0, 0.1686], ["Si", 0.6667, 0.1667, 0.1686], ["Si", 0.8333, 0.5, 0.1686], ["Si", 0.0, 0.8333, 0.1686], ["Si", 0.0, 0.3333, 0.1686], ["C", 1.0, 0.5, 0.1825], ["C", 0.1667, 0.8333, 0.1825], ["C", 0.0, 0.0, 0.1825], ["C", 0.1667, 0.3333, 0.1825], ["C", 0.3333, 0.6667, 0.1825], ["C", 0.3333, 0.1667, 0.1825], ["C", 0.5, 0.5, 0.1825], ["C", 0.6667, 0.8333, 0.1825], ["C", 0.5, 1.0, 0.1825], ["C", 0.6667, 0.3333, 0.1825], ["C", 0.8333, 0.6667, 0.1825], ["C", 0.8333, 0.1667, 0.1825], ["Si", 1.0, 0.5, 0.2247], ["Si", 0.1667, 0.8333, 0.2247], ["Si", 0.0, 0.0, 0.2247], ["Si", 0.1667, 0.3333, 0.2247], ["Si", 0.3333, 0.6667, 0.2247], ["Si", 0.3333, 0.1667, 0.2247], ["Si", 0.5, 0.5, 0.2247], ["Si", 0.6667, 0.8333, 0.2247], ["Si", 0.5, 1.0, 0.2247], ["Si", 0.6667, 0.3333, 0.2247], ["Si", 0.8333, 0.6667, 0.2247], ["Si", 0.8333, 0.1667, 0.2247], ["C", 0.1667, 0.6667, 0.2388], ["C", 0.3333, 0.0, 0.2388], ["C", 0.1667, 0.1667, 0.2388], ["C", 0.3333, 0.5, 0.2388], ["C", 0.5, 0.8333, 0.2388], ["C", 0.5, 0.3333, 0.2388], ["C", 0.6667, 0.6667, 0.2388], ["C", 0.8333, 0.0, 0.2388], ["C", 0.6667, 0.1667, 0.2388], ["C", 0.8333, 0.5, 0.2388], ["C", 0.0, 0.8333, 0.2388], ["C", 0.0, 0.3333, 0.2388], ["H", 0.1667, 0.6667, 0.2627], ["H", 0.3333, 0.0, 0.2627], ["H", 0.1667, 0.1667, 0.2627], ["H", 0.3333, 0.5, 0.2627], ["H", 0.5, 0.8333, 0.2627], ["H", 0.5, 0.3333, 0.2627], ["H", 0.6667, 0.6667, 0.2627], ["H", 0.8333, 0.0, 0.2627], ["H", 0.6667, 0.1667, 0.2627], ["H", 0.8333, 0.5, 0.2627], ["H", 0.0, 0.8333, 0.2627], ["H", 0.0, 0.3333, 0.2627], ["O", 0.184, 0.8384, 0.6452], ["O", 0.7122, 0.61, 0.8563], ["O", 0.5033, 0.5143, 0.6492], ["Y", 0.2033, 0.6196, 0.8638], ["Y", 0.4899, 0.3149, 0.9328], ["O", 0.4112, 0.0812, 0.9072], ["O", 0.726, 0.7355, 0.7056], ["O", 0.6633, 0.0979, 0.8803], ["O", 0.9861, 0.474, 0.9648], ["O", 0.9879, 0.1542, 0.698], ["O", 0.3238, 0.7217, 0.7879], ["O", 0.8275, 0.996, 0.9103], ["O", 0.1972, 0.1822, 0.9119], ["Y", 0.2443, 0.2754, 0.8685], ["O", 0.3392, 0.6589, 0.648], ["O", 0.1786, 0.3521, 0.9621], ["O", 0.4436, 0.6784, 0.7079], ["O", 0.8498, 0.3054, 0.7089], ["Y", 0.5417, 0.8789, 0.8093], ["Y", 0.1842, 0.1452, 0.6784], ["O", 0.9044, 0.5897, 0.7012], ["Y", 0.6488, 0.2007, 0.6825], ["Y", 0.0993, 0.714, 0.8033], ["O", 0.8336, 0.1847, 0.6489], ["O", 0.3743, 0.5131, 0.7552], ["Y", 0.0315, 0.6352, 0.9356], ["O", 0.1028, 0.4885, 0.8182], ["O", 0.6668, 0.0052, 0.702], ["Y", 0.3532, 0.5515, 0.9343], ["Y", 0.8422, 0.4746, 0.7427], ["O", 0.6946, 0.568, 0.7596], ["Hf", 0.9062, 0.3365, 0.8086], ["Hf", 0.4632, 0.0489, 0.8659], ["Hf", 0.0746, 0.7515, 0.6818], ["O", 0.1725, 0.952, 0.7989], ["O", 0.6678, 0.929, 0.7673], ["O", 0.3551, 0.1551, 0.8519], ["O", 0.9825, 0.0186, 0.7579], ["O", 0.8569, 0.1355, 0.8222], ["O", 0.8263, 0.4695, 0.8019], ["O", 0.5646, 0.6602, 0.8039], ["Y", 0.4599, 0.3591, 0.7441], ["O", 0.6616, 0.8445, 0.9642], ["O", 0.4915, 0.0005, 0.9643], ["Y", 0.8427, 0.112, 0.7398], ["O", 0.5107, 0.0276, 0.6477], ["O", 0.5619, 0.733, 0.9093], ["O", 0.4951, 0.3712, 0.7981], ["Y", 0.6971, 0.5433, 0.6803], ["O", 0.0115, 0.5017, 0.6494], ["Hf", 0.3628, 0.1516, 0.8061], ["Y", 0.6086, 0.7199, 0.7463], ["O", 0.3398, 0.1694, 0.6469], ["O", 0.1767, 0.5807, 0.9093], ["O", 0.0048, 0.0123, 0.6463], ["Y", 0.626, 0.9923, 0.9325], ["O", 0.3301, 0.1623, 0.9638], ["O", 0.6568, 0.3334, 0.9613], ["O", 0.6756, 0.3578, 0.6485], ["O", 0.8459, 0.6627, 0.9624], ["O", 0.9134, 0.3152, 0.7662], ["Y", 0.9965, 0.024, 0.8066], ["O", 0.0788, 0.9251, 0.6997], ["O", 0.0633, 0.6827, 0.7556], ["O", 0.355, 0.3498, 0.7004], ["O", 0.159, 0.8252, 0.963], ["O", 0.0529, 0.6964, 0.8522], ["O", 0.5038, 0.0775, 0.8171], ["Y", 0.013, 0.1975, 0.9311], ["O", 0.2555, 0.7954, 0.7049], ["O", 0.496, 0.4946, 0.9617], ["O", 0.9726, 0.9785, 0.8556], ["Hf", 0.6947, 0.5703, 0.805], ["O", 0.3353, 0.6848, 0.9649], ["Y", 0.4612, 0.8506, 0.6781], ["Hf", 0.9947, 0.336, 0.6781], ["O", 0.3366, 0.1369, 0.7576], ["O", 0.8931, 0.7605, 0.8119], ["Hf", 0.3464, 0.5088, 0.6793], ["Y", 0.1966, 0.9988, 0.9309], ["Y", 0.2519, 0.6414, 0.7396], ["O", 0.2057, 0.2353, 0.8141], ["O", 0.9724, 0.7897, 0.9055], ["Hf", 0.9222, 0.7718, 0.8606], ["O", 0.6257, 0.355, 0.7146], ["O", 0.4485, 0.4463, 0.8957], ["O", 0.1742, 0.3402, 0.6498], ["O", 0.3496, 0.534, 0.8515], ["Hf", 0.8299, 0.0616, 0.8676], ["Y", 0.1306, 0.9395, 0.748], ["Y", 0.8241, 0.9304, 0.6791], ["O", 0.1649, 0.4804, 0.7017], ["Hf", 0.5512, 0.6483, 0.8696], ["O", 0.3756, 0.8416, 0.856], ["Y", 0.7929, 0.7981, 0.9351], ["Y", 0.3254, 0.4859, 0.8021], ["O", 0.8224, 0.1527, 0.9612], ["O", 0.8639, 0.6957, 0.6487], ["O", 0.0162, 0.2492, 0.8794], ["O", 0.997, 0.9952, 0.9604], ["O", 0.6602, 0.8554, 0.851], ["O", 0.649, 0.8418, 0.6477]]}, "structure_after_r2scan": {"lattice_angstrom": [[9.228, 5.328, 0.0], [-9.228, 5.328, 0.0], [0.0, 0.0, 44.818]], "sites_fractional": [["Si", 0.0038, 0.5033, 0.6133], ["Si", 0.172, 0.8374, 0.6096], ["Si", 0.0021, 0.0028, 0.6101], ["Si", 0.1689, 0.3331, 0.6114], ["Si", 0.3335, 0.665, 0.6113], ["Si", 0.3375, 0.1685, 0.6113], ["Si", 0.503, 0.5028, 0.612], ["Si", 0.6638, 0.835, 0.6117], ["Si", 0.5011, 0.0055, 0.6113], ["Si", 0.6698, 0.3393, 0.6118], ["Si", 0.8411, 0.6746, 0.6124], ["Si", 0.8324, 0.1696, 0.6117], ["C", 0.1684, 0.6668, 0.5976], ["C", 0.3367, 0.0035, 0.5965], ["C", 0.1696, 0.1693, 0.5973], ["C", 0.335, 0.4998, 0.5978], ["C", 0.4984, 0.8351, 0.5978], ["C", 0.5031, 0.3373, 0.5977], ["C", 0.67, 0.6699, 0.5986], ["C", 0.8325, 0.0021, 0.5979], ["C", 0.6683, 0.1712, 0.5976], ["C", 0.838, 0.505, 0.5986], ["C", 0.0037, 0.8371, 0.5968], ["C", 0.0022, 0.3354, 0.5986], ["Si", 0.1667, 0.6661, 0.5554], ["Si", 0.3341, 0.0007, 0.5549], ["Si", 0.1673, 0.1673, 0.5552], ["Si", 0.3335, 0.4995, 0.5554], ["Si", 0.4993, 0.8336, 0.5555], ["Si", 0.5006, 0.3341, 0.5555], ["Si", 0.6674, 0.667, 0.5558], ["Si", 0.8327, 0.0003, 0.5555], ["Si", 0.6667, 0.1674, 0.5554], ["Si", 0.8344, 0.501, 0.5559], ["Si", 0.0002, 0.8335, 0.555], ["Si", 0.0004, 0.3338, 0.5557], ["C", 0.1667, 0.5, 0.5414], ["C", 0.3333, 0.8333, 0.5414], ["C", 0.1667, 1.0, 0.5414], ["C", 0.3333, 0.3333, 0.5414], ["C", 0.5, 0.6667, 0.5414], ["C", 0.5, 0.1667, 0.5414], ["C", 0.6667, 0.5, 0.5414], ["C", 0.8333, 0.8333, 0.5414], ["C", 0.6667, 1.0, 0.5414], ["C", 0.8333, 0.3333, 0.5414], ["C", 0.0, 0.6667, 0.5414], ["C", 0.0, 0.1667, 0.5414], ["Si", 0.1667, 0.5, 0.4991], ["Si", 0.3333, 0.8333, 0.4991], ["Si", 0.1667, 1.0, 0.4991], ["Si", 0.3333, 0.3333, 0.4991], ["Si", 0.5, 0.6667, 0.4991], ["Si", 0.5, 0.1667, 0.4991], ["Si", 0.6667, 0.5, 0.4991], ["Si", 0.8333, 0.8333, 0.4991], ["Si", 0.6667, 1.0, 0.4991], ["Si", 0.8333, 0.3333, 0.4991], ["Si", 0.0, 0.6667, 0.4991], ["Si", 0.0, 0.1667, 0.4991], ["C", 0.1667, 0.6667, 0.485], ["C", 0.3333, 0.0, 0.485], ["C", 0.1667, 0.1667, 0.485], ["C", 0.3333, 0.5, 0.485], ["C", 0.5, 0.8333, 0.485], ["C", 0.5, 0.3333, 0.485], ["C", 0.6667, 0.6667, 0.485], ["C", 0.8333, 0.0, 0.485], ["C", 0.6667, 0.1667, 0.485], ["C", 0.8333, 0.5, 0.485], ["C", 0.0, 0.8333, 0.485], ["C", 0.0, 0.3333, 0.485], ["Si", 0.1667, 0.6667, 0.4429], ["Si", 0.3333, 0.0, 0.4429], ["Si", 0.1667, 0.1667, 0.4429], ["Si", 0.3333, 0.5, 0.4429], ["Si", 0.5, 0.8333, 0.4429], ["Si", 0.5, 0.3333, 0.4429], ["Si", 0.6667, 0.6667, 0.4429], ["Si", 0.8333, 0.0, 0.4429], ["Si", 0.6667, 0.1667, 0.4429], ["Si", 0.8333, 0.5, 0.4429], ["Si", 0.0, 0.8333, 0.4429], ["Si", 0.0, 0.3333, 0.4429], ["C", 1.0, 0.5, 0.429], ["C", 0.1667, 0.8333, 0.429], ["C", 0.0, 0.0, 0.429], ["C", 0.1667, 0.3333, 0.429], ["C", 0.3333, 0.6667, 0.429], ["C", 0.3333, 0.1667, 0.429], ["C", 0.5, 0.5, 0.429], ["C", 0.6667, 0.8333, 0.429], ["C", 0.5, 1.0, 0.429], ["C", 0.6667, 0.3333, 0.429], ["C", 0.8333, 0.6667, 0.429], ["C", 0.8333, 0.1667, 0.429], ["Si", 1.0, 0.5, 0.3867], ["Si", 0.1667, 0.8333, 0.3867], ["Si", 0.0, 0.0, 0.3867], ["Si", 0.1667, 0.3333, 0.3867], ["Si", 0.3333, 0.6667, 0.3867], ["Si", 0.3333, 0.1667, 0.3867], ["Si", 0.5, 0.5, 0.3867], ["Si", 0.6667, 0.8333, 0.3867], ["Si", 0.5, 1.0, 0.3867], ["Si", 0.6667, 0.3333, 0.3867], ["Si", 0.8333, 0.6667, 0.3867], ["Si", 0.8333, 0.1667, 0.3867], ["C", 0.1667, 0.6667, 0.3727], ["C", 0.3333, 0.0, 0.3727], ["C", 0.1667, 0.1667, 0.3727], ["C", 0.3333, 0.5, 0.3727], ["C", 0.5, 0.8333, 0.3727], ["C", 0.5, 0.3333, 0.3727], ["C", 0.6667, 0.6667, 0.3727], ["C", 0.8333, 0.0, 0.3727], ["C", 0.6667, 0.1667, 0.3727], ["C", 0.8333, 0.5, 0.3727], ["C", 0.0, 0.8333, 0.3727], ["C", 0.0, 0.3333, 0.3727], ["H", 0.1667, 0.6667, 0.3488], ["H", 0.3333, 0.0, 0.3488], ["H", 0.1667, 0.1667, 0.3488], ["H", 0.3333, 0.5, 0.3488], ["H", 0.5, 0.8333, 0.3488], ["H", 0.5, 0.3333, 0.3488], ["H", 0.6667, 0.6667, 0.3488], ["H", 0.8333, 0.0, 0.3488], ["H", 0.6667, 0.1667, 0.3488], ["H", 0.8333, 0.5, 0.3488], ["H", 0.0, 0.8333, 0.3488], ["H", 0.0, 0.3333, 0.3488], ["Si", 0.9945, 0.4901, 0.0012], ["Si", 0.1636, 0.8276, 0.0005], ["Si", 0.9964, 0.996, 0.9987], ["Si", 0.1662, 0.3336, 0.9995], ["Si", 0.3323, 0.6686, 0.0006], ["Si", 0.3298, 0.1621, 0.0008], ["Si", 0.4976, 0.4953, 0.9991], ["Si", 0.6618, 0.8322, 0.0009], ["Si", 0.4959, 0.9985, 0.0007], ["Si", 0.6643, 0.3302, 0.9983], ["Si", 0.8335, 0.6608, 0.9996], ["Si", 0.8274, 0.1614, 0.9986], ["C", 0.1624, 0.6617, 0.0143], ["C", 0.3285, 0.9958, 0.0144], ["C", 0.1631, 0.164, 0.013], ["C", 0.333, 0.4995, 0.0135], ["C", 0.4979, 0.833, 0.015], ["C", 0.4976, 0.3299, 0.0135], ["C", 0.6654, 0.6638, 0.0126], ["C", 0.8317, 0.9975, 0.0134], ["C", 0.665, 0.1656, 0.0135], ["C", 0.8298, 0.4952, 0.0141], ["C", 0.9978, 0.831, 0.0134], ["C", 0.9968, 0.3257, 0.0139], ["Si", 0.1659, 0.6659, 0.0562], ["Si", 0.3323, 0.9991, 0.0563], ["Si", 0.1655, 0.166, 0.0557], ["Si", 0.3334, 0.4998, 0.0558], ["Si", 0.4997, 0.8334, 0.0565], ["Si", 0.4998, 0.3328, 0.0558], ["Si", 0.6664, 0.6659, 0.0556], ["Si", 0.8335, 0.0, 0.0558], ["Si", 0.6669, 0.167, 0.0557], ["Si", 0.8322, 0.4989, 0.056], ["Si", 0.9996, 0.8331, 0.0559], ["Si", 0.9991, 0.3313, 0.056], ["C", 0.1667, 0.5, 0.0701], ["C", 0.3333, 0.8333, 0.0701], ["C", 0.1667, 1.0, 0.0701], ["C", 0.3333, 0.3333, 0.0701], ["C", 0.5, 0.6667, 0.0701], ["C", 0.5, 0.1667, 0.0701], ["C", 0.6667, 0.5, 0.0701], ["C", 0.8333, 0.8333, 0.0701], ["C", 0.6667, 1.0, 0.0701], ["C", 0.8333, 0.3333, 0.0701], ["C", 0.0, 0.6667, 0.0701], ["C", 0.0, 0.1667, 0.0701], ["Si", 0.1667, 0.5, 0.1124], ["Si", 0.3333, 0.8333, 0.1124], ["Si", 0.1667, 1.0, 0.1124], ["Si", 0.3333, 0.3333, 0.1124], ["Si", 0.5, 0.6667, 0.1124], ["Si", 0.5, 0.1667, 0.1124], ["Si", 0.6667, 0.5, 0.1124], ["Si", 0.8333, 0.8333, 0.1124], ["Si", 0.6667, 1.0, 0.1124], ["Si", 0.8333, 0.3333, 0.1124], ["Si", 0.0, 0.6667, 0.1124], ["Si", 0.0, 0.1667, 0.1124], ["C", 0.1667, 0.6667, 0.1264], ["C", 0.3333, 0.0, 0.1264], ["C", 0.1667, 0.1667, 0.1264], ["C", 0.3333, 0.5, 0.1264], ["C", 0.5, 0.8333, 0.1264], ["C", 0.5, 0.3333, 0.1264], ["C", 0.6667, 0.6667, 0.1264], ["C", 0.8333, 0.0, 0.1264], ["C", 0.6667, 0.1667, 0.1264], ["C", 0.8333, 0.5, 0.1264], ["C", 0.0, 0.8333, 0.1264], ["C", 0.0, 0.3333, 0.1264], ["Si", 0.1667, 0.6667, 0.1686], ["Si", 0.3333, 0.0, 0.1686], ["Si", 0.1667, 0.1667, 0.1686], ["Si", 0.3333, 0.5, 0.1686], ["Si", 0.5, 0.8333, 0.1686], ["Si", 0.5, 0.3333, 0.1686], ["Si", 0.6667, 0.6667, 0.1686], ["Si", 0.8333, 0.0, 0.1686], ["Si", 0.6667, 0.1667, 0.1686], ["Si", 0.8333, 0.5, 0.1686], ["Si", 0.0, 0.8333, 0.1686], ["Si", 0.0, 0.3333, 0.1686], ["C", 1.0, 0.5, 0.1825], ["C", 0.1667, 0.8333, 0.1825], ["C", 0.0, 0.0, 0.1825], ["C", 0.1667, 0.3333, 0.1825], ["C", 0.3333, 0.6667, 0.1825], ["C", 0.3333, 0.1667, 0.1825], ["C", 0.5, 0.5, 0.1825], ["C", 0.6667, 0.8333, 0.1825], ["C", 0.5, 1.0, 0.1825], ["C", 0.6667, 0.3333, 0.1825], ["C", 0.8333, 0.6667, 0.1825], ["C", 0.8333, 0.1667, 0.1825], ["Si", 1.0, 0.5, 0.2247], ["Si", 0.1667, 0.8333, 0.2247], ["Si", 0.0, 0.0, 0.2247], ["Si", 0.1667, 0.3333, 0.2247], ["Si", 0.3333, 0.6667, 0.2247], ["Si", 0.3333, 0.1667, 0.2247], ["Si", 0.5, 0.5, 0.2247], ["Si", 0.6667, 0.8333, 0.2247], ["Si", 0.5, 1.0, 0.2247], ["Si", 0.6667, 0.3333, 0.2247], ["Si", 0.8333, 0.6667, 0.2247], ["Si", 0.8333, 0.1667, 0.2247], ["C", 0.1667, 0.6667, 0.2388], ["C", 0.3333, 0.0, 0.2388], ["C", 0.1667, 0.1667, 0.2388], ["C", 0.3333, 0.5, 0.2388], ["C", 0.5, 0.8333, 0.2388], ["C", 0.5, 0.3333, 0.2388], ["C", 0.6667, 0.6667, 0.2388], ["C", 0.8333, 0.0, 0.2388], ["C", 0.6667, 0.1667, 0.2388], ["C", 0.8333, 0.5, 0.2388], ["C", 0.0, 0.8333, 0.2388], ["C", 0.0, 0.3333, 0.2388], ["H", 0.1667, 0.6667, 0.2627], ["H", 0.3333, 0.0, 0.2627], ["H", 0.1667, 0.1667, 0.2627], ["H", 0.3333, 0.5, 0.2627], ["H", 0.5, 0.8333, 0.2627], ["H", 0.5, 0.3333, 0.2627], ["H", 0.6667, 0.6667, 0.2627], ["H", 0.8333, 0.0, 0.2627], ["H", 0.6667, 0.1667, 0.2627], ["H", 0.8333, 0.5, 0.2627], ["H", 0.0, 0.8333, 0.2627], ["H", 0.0, 0.3333, 0.2627], ["O", 0.1803, 0.8365, 0.6456], ["O", 0.7012, 0.5857, 0.8572], ["O", 0.502, 0.5073, 0.6493], ["Y", 0.1814, 0.5834, 0.8647], ["Y", 0.487, 0.3032, 0.9334], ["O", 0.3977, 0.0586, 0.9072], ["O", 0.7162, 0.7144, 0.7065], ["O", 0.6474, 0.0749, 0.8793], ["O", 0.9843, 0.4706, 0.9654], ["O", 0.9836, 0.1394, 0.6977], ["O", 0.3199, 0.7031, 0.788], ["O", 0.8199, 0.9881, 0.9107], ["O", 0.1826, 0.1698, 0.9118], ["Y", 0.2311, 0.2541, 0.8681], ["O", 0.3358, 0.65, 0.6483], ["O", 0.1723, 0.3425, 0.9625], ["O", 0.4373, 0.6625, 0.7081], ["O", 0.8464, 0.2917, 0.7086], ["Y", 0.5379, 0.8591, 0.8095], ["Y", 0.1806, 0.1283, 0.6784], ["O", 0.8977, 0.5763, 0.7022], ["Y", 0.6466, 0.1872, 0.6815], ["Y", 0.1135, 0.7021, 0.8042], ["O", 0.8297, 0.1813, 0.6487], ["O", 0.3685, 0.494, 0.7554], ["Y", 0.0275, 0.6285, 0.9361], ["O", 0.0921, 0.4644, 0.8176], ["O", 0.6632, 0.9909, 0.7022], ["Y", 0.3451, 0.5366, 0.9352], ["Y", 0.8346, 0.4546, 0.7426], ["O", 0.6846, 0.5435, 0.7602], ["Hf", 0.8938, 0.3127, 0.8084], ["Hf", 0.4441, 0.021, 0.8656], ["Hf", 0.0686, 0.7286, 0.6805], ["O", 0.1588, 0.9295, 0.7988], ["O", 0.6594, 0.9086, 0.7674], ["O", 0.3367, 0.1286, 0.8518], ["O", 0.9667, 0.9906, 0.7574], ["O", 0.8385, 0.1089, 0.8215], ["O", 0.7972, 0.429, 0.8038], ["O", 0.5558, 0.6391, 0.804], ["Y", 0.451, 0.3377, 0.7439], ["O", 0.6586, 0.8392, 0.9643], ["O", 0.4907, 0.0003, 0.9648], ["Y", 0.8346, 0.0928, 0.7389], ["O", 0.5061, 0.0158, 0.648], ["O", 0.558, 0.7123, 0.9096], ["O", 0.4786, 0.3498, 0.799], ["Y", 0.6896, 0.5256, 0.6803], ["O", 0.0122, 0.5032, 0.6505], ["Hf", 0.347, 0.1286, 0.8061], ["Y", 0.6006, 0.6991, 0.7471], ["O", 0.3397, 0.1662, 0.6471], ["O", 0.162, 0.5525, 0.9103], ["O", 0.0029, 0.0071, 0.6463], ["Y", 0.618, 0.9825, 0.9333], ["O", 0.3248, 0.1554, 0.9639], ["O", 0.6559, 0.3312, 0.9618], ["O", 0.6738, 0.3491, 0.6486], ["O", 0.8449, 0.6593, 0.9627], ["O", 0.9049, 0.2942, 0.7661], ["Y", 0.9803, 0.9979, 0.8063], ["O", 0.0669, 0.9028, 0.6989], ["O", 0.0564, 0.6591, 0.7574], ["O", 0.3507, 0.3372, 0.7005], ["O", 0.1563, 0.819, 0.9632], ["O", 0.036, 0.666, 0.8517], ["O", 0.4832, 0.0487, 0.8174], ["Y", 0.0045, 0.1934, 0.9311], ["O", 0.2475, 0.7776, 0.7051], ["O", 0.4925, 0.4857, 0.9619], ["O", 0.9579, 0.956, 0.8555], ["Hf", 0.6838, 0.5454, 0.8053], ["O", 0.3363, 0.6796, 0.9645], ["Y", 0.4611, 0.8379, 0.6781], ["Hf", 0.9912, 0.3217, 0.6778], ["O", 0.3215, 0.1147, 0.7573], ["O", 0.8784, 0.7372, 0.812], ["Hf", 0.3418, 0.495, 0.6786], ["Y", 0.187, 0.9906, 0.9315], ["Y", 0.2461, 0.6221, 0.7392], ["O", 0.1904, 0.21, 0.814], ["O", 0.9605, 0.7728, 0.905], ["Hf", 0.9103, 0.7478, 0.8599], ["O", 0.6184, 0.3355, 0.7146], ["O", 0.439, 0.426, 0.896], ["O", 0.1709, 0.3318, 0.6498], ["O", 0.3386, 0.5112, 0.8517], ["Hf", 0.8177, 0.0419, 0.8675], ["Y", 0.1153, 0.9124, 0.7474], ["Y", 0.8254, 0.9072, 0.6793], ["O", 0.16, 0.4635, 0.7021], ["Hf", 0.54, 0.6234, 0.8703], ["O", 0.3486, 0.8117, 0.8568], ["Y", 0.7877, 0.7898, 0.9352], ["Y", 0.3169, 0.4618, 0.8022], ["O", 0.8179, 0.1478, 0.9615], ["O", 0.8564, 0.6889, 0.6495], ["O", 0.0024, 0.236, 0.8779], ["O", 0.993, 0.9909, 0.9607], ["O", 0.6482, 0.8325, 0.8517], ["O", 0.6503, 0.8359, 0.6481]]}, "definitions": "The barrier for holes is the channel's valence edge less the insulator's, and that for electrons is the insulator's conduction edge less the channel's. By our own rule, the glass's valence edge passes over one filled level for every 20 anions, which in oxides usually puts it 0.2 to 0.7 eV under the highest, and with nitrogen can put it further. Its conduction edge passes over up to as many empty levels that are spread over fewer than ten atoms.", "run_times": ["r²SCAN and HSE06 on the channel's crystal (8 atoms): 8 s on 16 vCPUs (Intel Xeon).", "melt, quench and vibrations of the glass with PET-MAD, 6 runs (98 atoms): 1,055 to 2,148 s each on 4 vCPUs (AMD EPYC, Intel Xeon).", "r²SCAN relaxation of the glass in the DFT code, 6 runs (98 atoms): 150 to 453 s each on 16 vCPUs (AMD EPYC, Intel Xeon).", "levels of the glass in the DFT code, once with HSE06 and twice with dielectric-dependent PBE0, 6 runs (98 atoms): 297 to 705 s each on 16 vCPUs (AMD EPYC, Intel Xeon).", "melt and quench of the insulator on the channel with PET-MAD, 10 runs (270 atoms): 966 to 1,802 s each on 16 vCPUs (AMD EPYC, Intel Xeon).", "r²SCAN relaxation of the stack in the DFT code, 10 runs (366 atoms): 234 to 799 s each on 16 vCPUs (AMD EPYC, Intel Xeon)."]}